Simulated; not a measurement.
{"formula": "Co4Al3Ge", "space_group": "Pmmm", "property": "surface energy and work function", "of": {"face": "(0 1 0)", "terminations": ["Co2AlGe, with Co2Al2 at 2.00 Å beneath it as cut", "Co2Al2, with Co2AlGe at 2.00 Å beneath it as cut"]}, "method": {"name": "r²SCAN on a slab", "program": "dft", "known_error": "In our r²SCAN tests on four faces of Fe and Ni, work functions were 0.25 to 1.0 eV too low, and Fe's mean surface energy matched measurement; other magnets' are untested."}, "notes": ["The slab was started in the crystal's magnetic order, and no other was tried at the face.", "The surface stress is rough: in our test on one face of a metal, it went from 0.8 to 1.9 N/m with the mesh and the thickness.", "The moments are sizes, for each element's outermost atoms, however deep those lie. Each is within a sphere whose radius is about 0.4 of its atom's shortest bond, so a change in that bond at the face changes the value by that alone.", "The slab's two sides differ, so its energy and stress are their means, and any pair of numbers is in the order of the terminations.", "The slab is bare and stoichiometric. A learned potential (PET-OMat) chose its cut and starting positions, from which r²SCAN relaxed it, with its middle held. A reconstruction may have been missed, and no other thickness was tried.", "The remaining notes are on the crystal's structure and ground state.", "r²SCAN puts the magnetic metals Cr, Fe and Co too low in energy beside many of their compounds, so one that has been made can seem unstable, most of all where that element is among its competing phases.", "r²SCAN can give a metal moments that are too large, or that the real one lacks, and can choose the wrong order."], "caution": "The crystal's structure or ground state is in some doubt; see the notes after the results.", "structure": {"cell": {"a": 2.887, "b": 3.994, "c": 7.982}, "sites": [["Co", "1a", 0, 0, 0], ["Co", "1c", 0, 0, 0.5], ["Co", "2r", 0, 0.5, 0.2565], ["Al", "1f", 0.5, 0.5, 0], ["Al", "2s", 0.5, 0, 0.2448], ["Ge", "1h", 0.5, 0.5, 0.5]], "relaxed_in": "r²SCAN", "starting_structure": "a calculated one from the Alexandria database", "slab": {"atoms": 32, "thickness_A": 16.0, "surface_cell": {"a": 2.89, "b": 7.98, "gamma": 90.0}}}, "values": {"mean_surface_energy_J_per_m2": 1.95, "work_function_eV": [4.62, 4.7], "mean_tensile_surface_stress_averaged_over_directions_N_per_m": 3.0, "outer_atoms_move_out_from_slab_middle_A": [{"Co": -0.02, "Al": 0.03, "Ge": 0.06}, {"Al": 0.09, "Co": {"least": -0.13, "greatest": -0.02}}], "moment_within_spheres_of_topmost_atoms_μB": [{"Co": 1.19}, {"Co": 1.06}], "their_moment_within_spheres_in_the_crystal_μB": [{"Co": 0.77}, {"Co": 0.76}]}, "ground_state": {"method": "r²SCAN", "program": "dft", "energy_above_hull_meV_per_atom": 27, "magnetic_order": "antiferromagnetic"}, "notes_on_the_results": {"notes": ["The cut breaks 26.0 Co–Al (2.46 to 2.47 Å), 17.4 Co–Co (2.75 to 2.90 Å), 8.7 Al–Al (2.76 to 2.83 Å), 8.7 Al–Ge (2.81 to 2.89 Å) and 8.7 Co–Ge (2.46 Å) bonds per nm², for the two new faces together.", "The remaining notes are on the crystal's structure and ground state.", "In its magnetic order, a distortion strains the crystal by up to 1.4%, which is averaged out in the structure that is given."]}, "run_times": {"this_property": ["The learned potential PET-OMat, first guess at the structure, which DFT may not use (16 atoms): 11 s on 4 vCPUs (AMD EPYC).", "The learned potential PET-OMat, screening and relaxations of candidate slabs, 3 runs (at most 96 atoms): from 25 s (1 face) to 1.7 min (12 faces) on 16 vCPUs, summing to 2.8 min.", "r²SCAN relaxation in a fixed cell, 4 runs (spin-polarised, cell with vacuum): from 80 s (32 atoms, 65 k-points, 5 steps) to 4.5 min (48 atoms, 26 k-points, 6 steps) on 16 vCPUs, summing to 10 min.", "r²SCAN single point, 7 runs (spin-polarised): from 45 s (16 atoms, 1,083 k-points) to 3.0 min (48 atoms, 57 k-points, cell with vacuum) on 16 vCPUs, summing to 13 min.", "Together these used 6.9 vCPU-hours.", "These runs were for 4 cuts of its faces together."]}}